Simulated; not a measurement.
{"formula": "YV6Sn2Ge4", "space_group": "P6/mmm", "property": "relaxed structure and formation energy", "method": {"name": "r²SCAN", "program": "dft", "known_error": "On alloys and other crystals with few anions or none in our tests, it missed measured formation enthalpies by 0.05 eV per atom and volumes by 1.5% on average. Its competing phases and elements may have used any of our builds. Put on one zero, their energies agreed within 0.13 meV per atom in nine of ten, but about one magnetic run in fifty ended in another state."}, "notes": ["A learned potential took the relaxation's first steps, and DFT finished it. No distortion of lower symmetry was looked for, except any that an order of spins or orbitals brings, so the crystal may be unstable against one.", "The values with spin–orbit coupling rest on a further run, with no atom moved. All the others leave it out.", "The hull is built from a list of measured and predicted phases of these elements, in the same method. Most of those were relaxed by a learned potential and then loosely by DFT, which in a few left the potential's cell as it was.", "In our tests the cohesive energies of 22 transition metals missed by 0.4 eV per atom on average, and a compound carries its elements' errors in proportion.", "The states at the Fermi level are averaged over about 0.1 eV.", "A label such as Ge1 counts that element's sites, in the structure's order.", "Our list of phases has no other structure of this formula, so none was compared.", "r²SCAN puts grey tin, the reference for Sn, about 0.1 eV per atom too far below white tin, the metal (against the real difference in Mehl et al., arXiv:2010.07168). So a metal's formation energy can be about 0.1 eV too high for each Sn atom, as our fit to measured intermetallics also finds, with a wide scatter. That changes its energy above the hull only where elemental Sn is a competing phase."], "values": {"formation_energy_eV_per_atom": -0.394, "energy_above_hull_meV_per_atom": 69, "cohesive_energy_eV_per_atom": 4.56, "band_gap_eV": 0.0, "states_at_fermi_level_per_eV_per_atom": 0.26, "unenhanced_sommerfeld_coefficient_mJ_per_K2_per_mol_of_atoms": 0.62, "density_g_per_cm3": 7.22, "volume_Å3_per_atom": 16.31, "magnetic_order": "none", "formation_energy_with_spin_orbit_eV_per_atom": -0.394, "band_gap_with_spin_orbit_eV": 0.0, "states_at_fermi_level_with_spin_orbit_per_eV_per_atom": 0.27, "dimensions_of_bonding": 3, "is_polar": false, "nearest_neighbours_Å": {"V–Ge": 2.63, "Sn–Sn": 2.77, "Y–Sn": 2.91}, "neighbours": {"Y": "2 Sn at 2.91 Å, 6 Ge at 3.08 Å and 12 V at 3.42 Å", "V": "4 Ge (2 at 2.63 and 2 at 2.66 Å), 4 V at 2.67 Å, 2 Sn at 2.78 Å and 2 Y at 3.42 Å", "Sn": "1 Sn at 2.77 Å, 6 V at 2.78 Å, 1 Y at 2.91 Å and 6 Ge at 3.38 Å", "Ge1": "6 V at 2.63 Å, 3 Ge at 3.08 Å and 3 Y at 3.08 Å", "Ge2": "6 V at 2.66 Å, 3 Ge at 3.08 Å and 6 Sn at 3.38 Å"}, "lowest_mixture_of_other_formulas": [{"formula": "V5Ge3", "space_group": "I4/mcm", "share_of_atoms": 0.739, "formation_energy_eV_per_atom": -0.422, "structure_is_from": "the Materials Project"}, {"formula": "Y2Sn5", "space_group": "Pmmn", "share_of_atoms": 0.162, "formation_energy_eV_per_atom": -0.549, "structure_is_by_analogy": true}, {"formula": "YSnGe", "space_group": "Cmcm", "share_of_atoms": 0.092, "formation_energy_eV_per_atom": -0.679, "structure_is_from": "the Materials Project"}, {"formula": "Sn", "share_of_atoms": 0.008}], "energy_above_that_mixture_meV_per_atom": 69}, "structure": {"cell": {"a": 5.34, "c": 8.587}, "sites": [["Y", "1a", 0, 0, 0], ["V", "6i", 0.5, 0, 0.248], ["Sn", "2e", 0, 0, 0.3384], ["Ge", "2c", "1/3", "2/3", 0], ["Ge", "2d", "1/3", "2/3", 0.5]], "relaxed_in": "r²SCAN", "before_relaxation": {"source": "a calculated one from the Open Quantum Materials Database", "space_group": "P6/mmm", "cell": {"a": 5.352, "c": 8.62}, "sites": [["Y", "1a", 0, 0, 0], ["V", "6i", 0.5, 0, 0.2477], ["Sn", "2e", 0, 0, 0.3383], ["Ge", "2c", "1/3", "2/3", 0], ["Ge", "2d", "1/3", "2/3", 0.5]]}}, "notes_on_the_results": {"notes": ["The formation energy is relative to hcp Y (ferromagnetic in r²SCAN, unlike the real metal; the moments lower that metal by about 40 meV per Y atom), bcc V, grey Sn and diamond Ge.", "No lower state came from starting with parallel spins."]}, "run_times": {"relaxation_and_ground_state": ["The learned potential PET-OMat, first guess at the structure, which DFT may not use (13 atoms): 10 s on 4 vCPUs (AMD EPYC).", "r²SCAN single point, 5 runs (13 atoms): from 12 s (196 k-points, light settings) to 23 s (486 k-points) on 4 vCPUs (Intel Xeon), summing to 97 s.", "r²SCAN relaxation (13 atoms, 245 k-points, 5 steps): 8 s on 16 vCPUs (AMD EPYC).", "r²SCAN single point with band energies (13 atoms, 320 k-points, bands at 95 k-points): 22 s on 16 vCPUs (Intel Xeon).", "r²SCAN single point with density of states (13 atoms, 144 k-points, 1,152-point k-mesh for the density of states): 9 s on 16 vCPUs (AMD EPYC).", "r²SCAN+SOC single point with density of states (13 atoms, 144 k-points, 1,152-point k-mesh for the density of states): 59 s on 16 vCPUs (Intel Xeon).", "Together these used 33 vCPU-minutes."]}}